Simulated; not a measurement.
{"formula": "Co2FeGe", "space_group": "Fm-3m", "property": "Bader charges", "method": {"name": "r²SCAN, with Bader's analysis of the density", "program": "our DFT code", "known_error": "In our tests on over 100 crystals, our DFT code's and VASP's mean charges of an element differed by 0.01 e in the median, and by about 0.3 e at most, in perchlorates, where our DFT code's match a calculation with all the electrons."}, "notes": ["A Bader charge is not an oxidation state: in a salt it's usually smaller, and in an alloy it also counts how the atoms share the space.", "Our own script averages the atoms' charges, and gives any maximum of the density on a bond between two like atoms of a non-metal or metalloid to those atoms.", "Electrons between the atoms, as in an electride, count as an atom's unless the density has a maximum there.", "The remaining notes are on the crystal's structure and ground state.", "r²SCAN can give a metal moments that are too large, or that the real one lacks, and can choose the wrong order."], "structure": {"cell": {"a": 5.703}, "sites": [["Co", "8c", 0.25, 0.25, 0.25], ["Fe", "4a", 0, 0, 0], ["Ge", "4b", 0.5, 0.5, 0.5]], "relaxed_in": "r²SCAN", "starting_structure": "a calculated one from the Materials Project"}, "values": {"mean_charges_e": {"Co": -0.16, "Fe": 0.45, "Ge": -0.14}, "mean_basin_volumes_Å3": {"Co": 11.3, "Fe": 10.3, "Ge": 13.5}}, "ground_state": {"method": "r²SCAN", "program": "our DFT code", "energy_above_hull_meV_per_atom": 0, "magnetic_order": "ferromagnetic"}, "run_times": {"this_property": ["Our DFT code, r²SCAN single point with Bader charges (4 atoms, 17×17×17 k-mesh, spin-polarised): 54 s on 4 vCPUs (Intel Xeon)."]}}